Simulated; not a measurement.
{"formula": "Mg2Ir5GaB2", "space_group": "P4/mbm", "property": "Seebeck coefficient against doping and temperature", "of": {"carriers": "holes"}, "method": {"name": "Boltzmann equation at a constant relaxation time, on HSE06's bands with spin–orbit coupling, as our own script fitted them to its levels and r²SCAN's", "program": "The DFT code and BoltzTraP2 26.3.1", "known_error": "In our tests on five undoped semimetals at 300 K, it had the wrong sign in two, and missed the measured coefficients by 8 to 79 μV/K, while it gave another, Fe₂VAl, a false gap of about 1 eV. In later tests with the DFT code on ScAs and WSi₂, whose bands overlap by over 1 eV, it had the right signs, and missed their small coefficients by up to 7 μV/K. Our only test on a doped crystal whose bands overlap by over 0.1 eV in r²SCAN was Cu₃SbSe₄, which is really a semiconductor, and there it missed measured coefficients by up to 370 μV/K."}, "notes": ["Each mass is that of one parabolic band with as many holes and the same conductivity or Seebeck coefficient. Those are of the holes alone, and count the undoped crystal's own among them. The Seebeck mass is null where no such band was found.", "The values without an axis are for grains of all orientations side by side.", "While one sign of carrier conducts, the coefficient depends on how the relaxation time changes with energy, and not on its length. The second set of values has scattering in proportion to the density of states, which in doped crystals missed measurements by more, nearly always falling short, and sometimes had the wrong sign. Among undoped semimetals it had the measured sign in CoSi, NbP, NbAs, TaAs and ScAs, but on r²SCAN's bands not in Fe₂VAl.", "Doping only moves the Fermi level in the static crystal's bands, which is crude at 10²¹ per cm³. Phonon drag and polarons are left out, and whether the crystal can be so doped or so heated isn't calculated."], "caution": "Some of these results are doubtful; see the notes after them.", "structure": {"cell": {"a": 9.399, "c": 2.926}, "sites": [["Mg", "4g", 0.1762, 0.6762, 0], ["Ir", "2c", 0, 0.5, 0.5], ["Ir", "8j", 0.0717, 0.2147, 0.5], ["Ga", "2a", 0, 0, 0], ["B", "4g", 0.3742, 0.8742, 0]], "relaxed_in": "r²SCAN", "starting_structure": "a calculated one from the Materials Project"}, "values": {"seebeck_coefficient_microvolt_per_K": null}, "ground_state": {"method": "r²SCAN", "program": "dft", "energy_above_hull_meV_per_atom": 0, "magnetic_order": "none"}, "notes_on_the_results": {"notes": ["The fit to HSE06's levels misses by more than our check allows. The interpolation puts a band edge 43 meV beyond every calculated level, which is more than our check allows. So the figures are only a guide, and aren't counted as this crystal's values.", "The bands are r²SCAN's, corrected by a fit to HSE06's own levels at 63 k-points. Near the edges the fit misses a point that is left out of it by about 47 meV, on average.", "The bands have an overlap of 2.51 eV, against an overlap of 1.77 eV in r²SCAN with spin–orbit coupling. A narrow gap or an overlap can change much with the method, and these results with it.", "Within 0.3 eV of their top, the valence bands have maxima at Z (one valley), at a point near k = (0.31, 0.31, 0.5) (4 valleys, 0.06 eV lower) and at Z (one valley, 0.27 eV lower). Here k is in the reciprocal axes of the conventional cell. Near the conduction band's bottom the fit misses one of HSE06's own levels by 84 meV. Valleys with a barrier of under 15 meV between them count as one.", "BoltzTraP2 interpolated the bands from 650 k-points that symmetry leaves distinct, and misses further points in and around the overlap by about 9 meV.", "If the real crystal has a gap, even HSE06 may leave it too narrow or closed, since the structure was relaxed without one, which can move the bonds that set it.", "The undoped crystal's own electrons and holes change the coefficient by 10 μV/K or more up to 10²¹ per cm³ at 300 K, up to 10²¹ at 600 K and up to 10²¹ at 900 K, and the second set's often at heavier doping and lower temperature too. Those values, of which some even have their sign reversed, hang on the overlap, and on giving electrons and holes the same relaxation time.", "The undoped values hang on the overlap, and the coefficient above all on the assumption that electrons and holes have the same relaxation time.", "No doping that was calculated gives the coefficient the carriers' own sign, so they have no power factor."]}, "run_times": {"this_property": ["r²SCAN+SOC single point with band energies, 18 runs (20 atoms, 224 k-points): from 29 s (bands at 9 k-points) to 64 s (bands at 51 k-points) on 16 vCPUs (AMD EPYC), summing to 15 min.", "Gaussian-process model of a hybrid's correction to the bands, 5 runs: 2 s each on 4 vCPUs (AMD EPYC), summing to 10 s.", "HSE06+SOC single point with band energies, 9 runs (20 atoms, 20 k-points, bands at 6 k-points, light settings): 73 to 87 s each on 32 vCPUs, summing to 12 min.", "BoltzTraP2, band interpolation and Boltzmann transport (20 atoms, 31 bands, 650 irreducible k-points): 22 s on 4 vCPUs (AMD EPYC).", "BoltzTraP2, band interpolation and search for valleys (20 atoms, 31 bands, 650 irreducible k-points): 11 s on 4 vCPUs (AMD EPYC).", "Together these used 10 vCPU-hours."]}}